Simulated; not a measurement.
{"formula": "CaSn(PO4)2", "space_group": "P-3", "property": "spin–orbit splittings at the band edges", "method": {"name": "r²SCAN with spin–orbit coupling", "program": "dft", "known_error": "In our tests on 11 semiconductors with no atom heavier than tellurium, r²SCAN's split-off energies were typically 5% under the measured ones (in Carrier and Wei, arXiv:cond-mat/0403409), while its gaps are usually too narrow, and its spin splittings have had only one test against measurement (Sakano et al., arXiv:1205.3005)."}, "notes": ["The bands, and so the gap, were made self-consistent with spin–orbit coupling, with no atom moved.", "The crystal has an inversion, which with time reversal keeps every level twofold, so no band's spins are split.", "The remaining notes are on the crystal's structure and ground state.", "The gap in r²SCAN is typically 20 to 30% too narrow, by our tests."], "caution": "The crystal's structure or ground state is in some doubt; see the notes after the results.", "structure": {"cell": {"a": 4.864, "c": 7.129}, "sites": [["Ca", "1a", 0, 0, 0], ["Sn", "1b", 0, 0, 0.5], ["P", "2d", "1/3", "2/3", 0.2448], ["O", "2d", "1/3", "2/3", 0.0342], ["O", "6g", 0.0607, 0.3452, 0.3171]], "relaxed_in": "r²SCAN", "starting_structure": "a calculated one from the Alexandria database"}, "values": {"r²SCAN_gap_without_the_coupling_eV": 4.63, "r²SCAN_gap_with_the_coupling_eV": 4.63, "valence_top_at": "A", "conduction_bottom_at": "Γ", "valence_spin_splitting_meV": 0, "valence_spin_splitting_coefficient_α_eV_Å": 0, "conduction_spin_splitting_meV": 0, "conduction_spin_splitting_coefficient_α_eV_Å": 0}, "ground_state": {"method": "r²SCAN", "program": "dft", "energy_above_hull_meV_per_atom": 64, "magnetic_order": "none"}, "notes_on_the_results": {"notes": ["Without the coupling, neither edge is a threefold level that lies clear of the other bands, so no split-off energy is given.", "The remaining notes are on the crystal's structure and ground state.", "Another structure of this formula, one built by analogy with a form of SrSnP₂O₈, in space group C2/c, lies 63 meV per atom below the crystal."]}, "run_times": {"this_property": ["r²SCAN+SOC single point with band energies (12 atoms, 72 k-points, with a search for the band edges over many further k-points): 13 s on 16 vCPUs (Intel Xeon)."]}}